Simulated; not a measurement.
{"material": "amorphous Mg₀.₈Si₀.₂O₀.₇₃N₀.₃₁ on monolayer MoS₂", "family": "amorphous insulators on monolayer channels", "design": {"channel": "MoS2", "host": "Mg", "guest": "Si", "share": 0.2, "nitrogen": 0.3}, "what": "one periodic stack of amorphous Mg₀.₈Si₀.₂O₀.₇₃N₀.₃₁ and monolayer MoS₂, with two interfaces", "formula": "Mg58Mo12H8N24O56S24Si15", "method": "A stack is periodic, with one perfect trigonal prismatic sheet of 12 formula units between the two faces of a film of the insulator. The film was melted and quenched alone by the learned potential PET-MAD, with every mass set to 25 u, and four hydrogens on each face, which extra anions balance (two H₂O in an oxide). Restraints kept it within 21 Å, the anions apart, and each hydrogen on an anion near its face. That potential, with D3's dispersion, laid the sheet on the film and set the stack's height. Then r²SCAN+rVV10 relaxed its atoms for up to about eight steps at Γ, and r²SCAN at one other k-point lined up the sheet and the film's middle by the potentials at their atoms. The insulator's edges are medians over 6 cells of the glass alone, which PET-MAD quenched and r²SCAN relaxed. They are from PBE0 with 1/ε∞ of exact exchange, in one snapshot of PET-MAD's zero-point and 300 K vibrations. The sheet is cut from the 2H crystal, as r²SCAN+rVV10 relaxes that. Its edges are the free sheet's in HSE06, each moved as spin–orbit coupling moves r²SCAN's. The code is our DFT code, but for the crystal, the spin–orbit shifts and the glass's ε∞, which are VASP's.", "check_against_measurements": {"summary": "This method failed its check, against 20 barriers for holes by photoemission on MoS₂ and WS₂ of one or more layers. A change of insulator was 1.31 eV off (root mean square), where 0.5 was allowed and predicting no change gives 1.28. The values were 1.0 eV off, and the worst, one each of TiO₂ and ZnO, 2.5 eV. Three changes of channel on silica were 0.95 eV off, against 0.57. Six conduction edges by internal photoemission were from 0.4 eV too low to 1.4 eV too high. These figures are from before hydrogen was tethered to the anions in the melt. The channel's gap, which the barrier for electrons subtracts, is unchecked, as are the density, the permittivity and the bonds.", "properties": {}}, "caveats": ["The barriers rest on the dipoles of the film's faces, which the potential and the assumed amount of hydrogen set, and the standard errors leave that out. The potential feels no long-range field, and nothing keeps a film unpolarised. So a stack's barriers are for the film's middle, between faces whose own can differ by 2 eV. An insulator that is grown on a sheet may meet it quite differently, and its screening of the sheet's gap isn't included.", "A stack has a gap if r²SCAN gives it over 0.3 eV at its one k-point. The others are averaged in, and the mean is unsound if they are the majority.", "By our own rule, a cell is partly crystallised if its cations' strongest Bragg peak is over half a perfect crystal's. Glassy ones have 0.15 to 0.4 of it, and some lie between.", "The hybrid's gaps of these glasses can miss those of real films by about 2 eV either way. Silica's is 9.9 eV against a measured 8.9 (Afanas'ev and Stesmans, 2000).", "The quick quench leaves defects in some films, such as molecules of water, or silicon with under four anions."], "this_stack": {"electron_barrier_ev": null, "hole_barrier_ev": null, "r2scan_gap_at_one_k_point_ev": 0.065}, "mean_of_all_stacks": {"electron_barrier_ev": null, "hole_barrier_ev": null, "percent_with_a_gap": 31.25}, "partly_crystallised": false, "strongest_bragg_peak_of_the_cations": 0.203, "closest_pair_across_without_hydrogen": {"atoms": "S–Mg", "angstrom": 2.94}, "hydrogens_on_no_anion": 0, "oxygens_with_two_or_more_hydrogens": 0, "silicons_with_under_four_anions": 0, "quench_ps": 15.0, "structure_from_learned_potential": {"lattice_angstrom": [[11.0, 0.0, 0.0], [-5.5, 9.526, 0.0], [0.0, 0.0, 25.292]], "sites_fractional": [["Mo", 0.1901, 0.6964, 0.0609], ["S", 0.8539, 0.3628, 0.9996], ["S", 0.8565, 0.3632, 0.1224], ["Mo", 0.3588, 0.0315, 0.0619], ["S", 0.0217, 0.6971, 0.0004], ["S", 0.0227, 0.6946, 0.1229], ["Mo", 0.1905, 0.199, 0.061], ["S", 0.859, 0.8666, 0.0006], ["S", 0.8579, 0.8662, 0.1239], ["Mo", 0.3562, 0.5296, 0.0602], ["S", 0.0232, 0.1975, 0.9993], ["S", 0.0232, 0.1996, 0.1223], ["Mo", 0.524, 0.8643, 0.0599], ["S", 0.1894, 0.5299, 0.9988], ["S", 0.19, 0.5297, 0.1218], ["Mo", 0.5223, 0.3632, 0.0615], ["S", 0.191, 0.029, 0.0015], ["S", 0.1908, 0.0333, 0.1223], ["Mo", 0.6913, 0.6974, 0.0611], ["S", 0.3573, 0.3631, 0.9991], ["S", 0.3567, 0.3651, 0.1228], ["Mo", 0.8569, 0.032, 0.0614], ["S", 0.5247, 0.6968, 0.9988], ["S", 0.5242, 0.6985, 0.1201], ["Mo", 0.6886, 0.196, 0.0613], ["S", 0.3587, 0.8668, 0.9998], ["S", 0.3578, 0.8632, 0.1224], ["Mo", 0.8551, 0.5291, 0.0612], ["S", 0.5226, 0.1978, 0.0], ["S", 0.5238, 0.1979, 0.1234], ["Mo", 0.0232, 0.8633, 0.0623], ["S", 0.6885, 0.529, 0.0002], ["S", 0.6893, 0.5299, 0.1229], ["Mo", 0.0227, 0.3638, 0.0603], ["S", 0.6917, 0.0312, 0.9993], ["S", 0.6876, 0.0286, 0.1217], ["O", 0.6082, 0.7013, 0.3085], ["N", 0.0939, 0.7809, 0.7113], ["Mg", 0.1197, 0.2572, 0.6058], ["O", 0.9517, 0.847, 0.4093], ["Mg", 0.7318, 0.9569, 0.2975], ["Mg", 0.2866, 0.9372, 0.4503], ["O", 0.4161, 0.5444, 0.6189], ["Mg", 0.4221, 0.8767, 0.3628], ["Si", 0.5967, 0.8954, 0.7019], ["O", 0.393, 0.1278, 0.6614], ["Mg", 0.7399, 0.1897, 0.3568], ["Si", 0.4707, 0.5648, 0.2874], ["Mg", 0.0713, 0.8928, 0.3435], ["Mg", 0.2617, 0.3602, 0.3761], ["N", 0.1667, 0.1435, 0.3553], ["Mg", 0.1169, 0.3791, 0.7318], ["Si", 0.8798, 0.5358, 0.3433], ["Mg", 0.5731, 0.4164, 0.7791], ["O", 0.0172, 0.188, 0.4656], ["Mg", 0.0338, 0.2209, 0.8683], ["O", 0.4002, 0.7323, 0.4161], ["Mg", 0.8936, 0.6866, 0.5525], ["N", 0.908, 0.9376, 0.3066], ["Si", 0.2789, 0.3624, 0.8122], ["Mg", 0.503, 0.0341, 0.6349], ["Si", 0.0309, 0.4896, 0.5712], ["Mg", 0.3789, 0.2552, 0.4896], ["Si", 0.2685, 0.6029, 0.2705], ["N", 0.27, 0.2923, 0.5504], ["Mg", 0.3604, 0.1511, 0.368], ["Mg", 0.5501, 0.9974, 0.524], ["O", 0.3826, 0.2919, 0.8208], ["N", 0.9454, 0.212, 0.3371], ["O", 0.6934, 0.1796, 0.5468], ["Mg", 0.6566, 0.3405, 0.5611], ["Si", 0.8367, 0.7598, 0.4565], ["Mg", 0.2383, 0.7234, 0.6701], ["O", 0.1194, 0.5529, 0.7083], ["Mg", 0.2203, 0.1427, 0.6761], ["Mg", 0.7926, 0.1963, 0.6102], ["O", 0.6023, 0.0838, 0.872], ["Si", 0.6153, 0.2033, 0.4412], ["Mg", 0.5936, 0.3329, 0.3096], ["O", 0.9481, 0.3425, 0.8723], ["O", 0.0499, 0.4698, 0.507], ["Mg", 0.1329, 0.5241, 0.863], ["O", 0.6649, 0.6244, 0.7914], ["O", 0.2735, 0.9388, 0.3699], ["Mg", 0.6703, 0.9635, 0.8384], ["Mg", 0.0057, 0.9636, 0.2346], ["O", 0.116, 0.0901, 0.8892], ["O", 0.8617, 0.0594, 0.5708], ["Mg", 0.2487, 0.6197, 0.4786], ["N", 0.7922, 0.2602, 0.4385], ["O", 0.627, 0.976, 0.3563], ["O", 0.5983, 0.7502, 0.6848], ["Si", 0.5389, 0.2636, 0.6873], ["O", 0.3346, 0.9805, 0.8238], ["O", 0.8675, 0.036, 0.8452], ["O", 0.4717, 0.4186, 0.2872], ["O", 0.2216, 0.06, 0.4769], ["Mg", 0.3844, 0.4662, 0.6921], ["Mg", 0.9072, 0.4804, 0.4599], ["Si", 0.0232, 0.1189, 0.3173], ["Mg", 0.9376, 0.3179, 0.2719], ["N", 0.3989, 0.8914, 0.5771], ["O", 0.7401, 0.5394, 0.3639], ["O", 0.562, 0.4708, 0.5639], ["O", 0.8591, 0.5098, 0.7273], ["O", 0.581, 0.2976, 0.4848], ["O", 0.6654, 0.9159, 0.7617], ["Mg", 0.1505, 0.7962, 0.8327], ["Mg", 0.8426, 0.6343, 0.8242], ["O", 0.8246, 0.6829, 0.6263], ["N", 0.3786, 0.5674, 0.5169], ["Si", 0.771, 0.9097, 0.5381], ["O", 0.9087, 0.2611, 0.7533], ["Mg", 0.2963, 0.2304, 0.27], ["O", 0.1935, 0.3045, 0.6772], ["N", 0.4074, 0.3871, 0.4273], ["O", 0.2282, 0.4079, 0.8666], ["O", 0.1017, 0.5121, 0.2545], ["O", 0.6846, 0.7285, 0.428], ["Mg", 0.2097, 0.6048, 0.3714], ["N", 0.3376, 0.492, 0.7675], ["Mg", 0.8099, 0.5042, 0.6529], ["N", 0.0379, 0.5972, 0.8066], ["Mg", 0.0882, 0.693, 0.2578], ["N", 0.1407, 0.8918, 0.2402], ["N", 0.5588, 0.202, 0.7474], ["Si", 0.405, 0.4606, 0.5611], ["Mg", 0.6192, 0.8781, 0.4227], ["Mg", 0.9849, 0.2961, 0.4099], ["O", 0.8125, 0.3914, 0.306], ["Mg", 0.7391, 0.7751, 0.7408], ["N", 0.7688, 0.1208, 0.2425], ["Mg", 0.4697, 0.5892, 0.4456], ["O", 0.1245, 0.2215, 0.7942], ["O", 0.5256, 0.4048, 0.6976], ["Mg", 0.7567, 0.264, 0.8948], ["Mg", 0.8804, 0.3903, 0.8043], ["Mg", 0.3167, 0.9529, 0.2832], ["N", 0.883, 0.8583, 0.5132], ["O", 0.993, 0.5381, 0.3863], ["N", 0.2874, 0.7493, 0.3], ["Si", 0.0503, 0.8968, 0.7463], ["O", 0.5, 0.0331, 0.4543], ["Mg", 0.6313, 0.6458, 0.6209], ["O", 0.9605, 0.6859, 0.3122], ["Mg", 0.4256, 0.7098, 0.5784], ["O", 0.4173, 0.1547, 0.2869], ["O", 0.8316, 0.6119, 0.4737], ["Mg", 0.7372, 0.211, 0.7152], ["O", 0.2223, 0.7304, 0.8927], ["Si", 0.0285, 0.6118, 0.7399], ["Mg", 0.8443, 0.1715, 0.5018], ["O", 0.3126, 0.5194, 0.3207], ["O", 0.9947, 0.3416, 0.5999], ["Mg", 0.6045, 0.4281, 0.4203], ["N", 0.9286, 0.925, 0.714], ["N", 0.3934, 0.5943, 0.2336], ["N", 0.1764, 0.6379, 0.593], ["Mg", 0.0112, 0.8419, 0.6456], ["Mg", 0.1951, 0.3597, 0.4876], ["N", 0.6721, 0.2915, 0.6446], ["Mg", 0.2125, 0.0886, 0.8196], ["O", 0.6953, 0.9561, 0.4916], ["O", 0.0701, 0.0454, 0.6204], ["N", 0.0159, 0.8603, 0.8107], ["Mg", 0.0704, 0.0599, 0.4331], ["Mg", 0.3684, 0.0065, 0.7414], ["Mg", 0.9331, 0.9128, 0.8717], ["Mg", 0.7796, 0.7392, 0.3464], ["Mg", 0.523, 0.1774, 0.8275], ["O", 0.8847, 0.5017, 0.5732], ["O", 0.2071, 0.0452, 0.7418], ["O", 0.108, 0.8407, 0.575], ["O", 0.1792, 0.4553, 0.4198], ["Mg", 0.8693, 0.9937, 0.6473], ["N", 0.5716, 0.2377, 0.381], ["Mg", 0.4202, 0.8962, 0.8758], ["O", 0.8453, 0.7172, 0.8938], ["N", 0.7017, 0.3859, 0.8422], ["O", 0.4332, 0.8765, 0.6992], ["O", 0.645, 0.7973, 0.575], ["N", 0.7021, 0.0398, 0.6654], ["Si", 0.2266, 0.7934, 0.56], ["Mg", 0.497, 0.6507, 0.8094], ["O", 0.2115, 0.7717, 0.4945], ["Mg", 0.1168, 0.0212, 0.5465], ["Mg", 0.9216, 0.0861, 0.769], ["O", 0.0979, 0.1681, 0.2553], ["O", 0.5052, 0.7898, 0.855], ["H", 0.1977, 0.9293, 0.2062], ["H", 0.8123, 0.1064, 0.2091], ["H", 0.4396, 0.6454, 0.2], ["H", 0.6838, 0.122, 0.227], ["H", 0.6877, 0.4344, 0.8744], ["H", 0.1897, 0.7318, 0.9278], ["H", 0.1734, 0.1149, 0.9204], ["H", 0.7772, 0.67, 0.9209]]}, "structure_after_r2scan": {"lattice_angstrom": [[11.0, 0.0, 0.0], [-5.5, 9.526, 0.0], [0.0, 0.0, 25.292]], "sites_fractional": [["Mo", 0.2383, 0.7388, 0.0598], ["S", 0.9039, 0.4075, 0.9987], ["S", 0.9046, 0.4045, 0.1225], ["Mo", 0.4072, 0.0728, 0.0607], ["S", 0.0684, 0.7394, 0.0001], ["S", 0.0723, 0.737, 0.1224], ["Mo", 0.2389, 0.2413, 0.0607], ["S", 0.9063, 0.9062, 0.0003], ["S", 0.9067, 0.9082, 0.124], ["Mo", 0.4054, 0.5724, 0.0601], ["S", 0.0721, 0.24, 0.9985], ["S", 0.0722, 0.2418, 0.1223], ["Mo", 0.5724, 0.9057, 0.059], ["S", 0.2387, 0.5718, 0.9983], ["S", 0.2377, 0.5725, 0.1211], ["Mo", 0.5708, 0.4056, 0.0617], ["S", 0.2396, 0.0725, 0.0006], ["S", 0.2416, 0.0758, 0.1224], ["Mo", 0.7392, 0.739, 0.0616], ["S", 0.4058, 0.4058, 0.9987], ["S", 0.4042, 0.407, 0.1229], ["Mo", 0.9068, 0.0744, 0.0608], ["S", 0.5739, 0.7381, 0.9983], ["S", 0.5719, 0.7408, 0.1212], ["Mo", 0.7384, 0.2395, 0.0603], ["S", 0.4053, 0.9063, 0.998], ["S", 0.4062, 0.9047, 0.1217], ["Mo", 0.9032, 0.5716, 0.0614], ["S", 0.572, 0.2409, 0.9988], ["S", 0.5726, 0.2385, 0.1227], ["Mo", 0.0726, 0.9064, 0.0621], ["S", 0.7364, 0.5709, 0.0004], ["S", 0.7376, 0.5719, 0.1236], ["Mo", 0.0712, 0.406, 0.0599], ["S", 0.7411, 0.0738, 0.9979], ["S", 0.7374, 0.0717, 0.1205], ["O", 0.6002, 0.6976, 0.3059], ["N", 0.0813, 0.7689, 0.7118], ["Mg", 0.1105, 0.2492, 0.6089], ["O", 0.9366, 0.8363, 0.4087], ["Mg", 0.7046, 0.9266, 0.2972], ["Mg", 0.2719, 0.9278, 0.4502], ["O", 0.4003, 0.5282, 0.6182], ["Mg", 0.4119, 0.8716, 0.3649], ["Si", 0.5805, 0.877, 0.7025], ["O", 0.3833, 0.116, 0.6638], ["Mg", 0.7305, 0.1743, 0.3549], ["Si", 0.4626, 0.5596, 0.2847], ["Mg", 0.0627, 0.8912, 0.3444], ["Mg", 0.2427, 0.346, 0.3751], ["N", 0.1529, 0.1308, 0.3543], ["Mg", 0.1113, 0.3749, 0.734], ["Si", 0.8721, 0.5312, 0.3417], ["Mg", 0.5647, 0.4085, 0.7797], ["O", 0.0019, 0.1766, 0.4648], ["Mg", 0.0275, 0.2141, 0.8689], ["O", 0.388, 0.7206, 0.4154], ["Mg", 0.8817, 0.6759, 0.5521], ["N", 0.8938, 0.9303, 0.3059], ["Si", 0.2753, 0.3577, 0.8147], ["Mg", 0.4905, 0.0205, 0.6352], ["Si", 0.0181, 0.4768, 0.5703], ["Mg", 0.3656, 0.2476, 0.4874], ["Si", 0.2618, 0.5996, 0.2688], ["N", 0.2533, 0.2762, 0.5502], ["Mg", 0.3526, 0.1488, 0.3687], ["Mg", 0.5358, 0.9853, 0.5228], ["O", 0.3774, 0.2849, 0.8229], ["N", 0.9453, 0.2156, 0.336], ["O", 0.6803, 0.1655, 0.547], ["Mg", 0.644, 0.3271, 0.5609], ["Si", 0.8208, 0.7465, 0.4555], ["Mg", 0.2254, 0.7128, 0.6683], ["O", 0.1077, 0.5409, 0.7058], ["Mg", 0.2097, 0.1312, 0.6786], ["Mg", 0.7794, 0.1812, 0.6107], ["O", 0.5961, 0.0769, 0.8741], ["Si", 0.6034, 0.1931, 0.4407], ["Mg", 0.5877, 0.3317, 0.3092], ["O", 0.9423, 0.3355, 0.8758], ["O", 0.0405, 0.4545, 0.5063], ["Mg", 0.1307, 0.5172, 0.8633], ["O", 0.6553, 0.6153, 0.7922], ["O", 0.2644, 0.9341, 0.3696], ["Mg", 0.6623, 0.9544, 0.8394], ["Mg", 0.9946, 0.9546, 0.2353], ["O", 0.1053, 0.0787, 0.8914], ["O", 0.846, 0.0425, 0.5714], ["Mg", 0.241, 0.6127, 0.4775], ["N", 0.7801, 0.2496, 0.4383], ["O", 0.6164, 0.9628, 0.3574], ["O", 0.5868, 0.7351, 0.683], ["Si", 0.5311, 0.2535, 0.6882], ["O", 0.3287, 0.9729, 0.8257], ["O", 0.8604, 0.0295, 0.8445], ["O", 0.4664, 0.4153, 0.2822], ["O", 0.2084, 0.0514, 0.4761], ["Mg", 0.3764, 0.4587, 0.6933], ["Mg", 0.8961, 0.4696, 0.4602], ["Si", 0.0109, 0.1118, 0.3162], ["Mg", 0.9281, 0.3156, 0.2717], ["N", 0.3856, 0.8799, 0.5765], ["O", 0.7305, 0.5326, 0.3611], ["O", 0.5475, 0.4554, 0.5634], ["O", 0.8501, 0.4983, 0.7292], ["O", 0.5669, 0.2849, 0.4845], ["O", 0.6284, 0.876, 0.7648], ["Mg", 0.1473, 0.7852, 0.8311], ["Mg", 0.8275, 0.6275, 0.8272], ["O", 0.8135, 0.6709, 0.6266], ["N", 0.3637, 0.5495, 0.5153], ["Si", 0.7551, 0.8943, 0.538], ["O", 0.9011, 0.2519, 0.7557], ["Mg", 0.2856, 0.2237, 0.2702], ["O", 0.1847, 0.2943, 0.6802], ["N", 0.4023, 0.3727, 0.4206], ["O", 0.2225, 0.3988, 0.8698], ["O", 0.0959, 0.5089, 0.2511], ["O", 0.6691, 0.7136, 0.4266], ["Mg", 0.1989, 0.5951, 0.3705], ["N", 0.3303, 0.4871, 0.7698], ["Mg", 0.7996, 0.4929, 0.6541], ["N", 0.0406, 0.5856, 0.8059], ["Mg", 0.0833, 0.6908, 0.258], ["N", 0.1344, 0.8887, 0.2382], ["N", 0.5515, 0.1933, 0.7487], ["Si", 0.3904, 0.4448, 0.5608], ["Mg", 0.6053, 0.8611, 0.4228], ["Mg", 0.974, 0.2903, 0.4099], ["O", 0.8073, 0.3919, 0.3024], ["Mg", 0.7269, 0.7596, 0.7394], ["N", 0.7455, 0.106, 0.2479], ["Mg", 0.4508, 0.5712, 0.4423], ["O", 0.1211, 0.2153, 0.7968], ["O", 0.5171, 0.3949, 0.6984], ["Mg", 0.7496, 0.2577, 0.8956], ["Mg", 0.8739, 0.3844, 0.8052], ["Mg", 0.3078, 0.9489, 0.2846], ["N", 0.8651, 0.8413, 0.5125], ["O", 0.9813, 0.5277, 0.3854], ["N", 0.2797, 0.7442, 0.2995], ["Si", 0.0386, 0.8831, 0.748], ["O", 0.486, 0.0225, 0.4527], ["Mg", 0.6176, 0.6303, 0.6196], ["O", 0.956, 0.6839, 0.3121], ["Mg", 0.411, 0.695, 0.578], ["O", 0.4084, 0.1507, 0.2869], ["O", 0.8129, 0.5957, 0.4705], ["Mg", 0.7293, 0.2004, 0.7166], ["O", 0.2165, 0.7246, 0.8945], ["Si", 0.0206, 0.6002, 0.7399], ["Mg", 0.829, 0.1557, 0.5015], ["O", 0.3035, 0.5109, 0.3172], ["O", 0.9825, 0.329, 0.5992], ["Mg", 0.6072, 0.4277, 0.4218], ["N", 0.9181, 0.9157, 0.7169], ["N", 0.3898, 0.597, 0.2309], ["N", 0.1632, 0.6259, 0.5914], ["Mg", 0.0013, 0.8309, 0.6457], ["Mg", 0.1657, 0.3499, 0.4928], ["N", 0.6631, 0.2797, 0.6452], ["Mg", 0.2075, 0.0817, 0.821], ["O", 0.6815, 0.9426, 0.4911], ["O", 0.059, 0.0352, 0.6227], ["N", 0.0058, 0.8436, 0.8129], ["Mg", 0.0553, 0.0485, 0.4335], ["Mg", 0.3607, 0.9985, 0.7416], ["Mg", 0.9249, 0.9061, 0.8708], ["Mg", 0.7717, 0.7314, 0.3452], ["Mg", 0.5161, 0.1695, 0.8283], ["O", 0.8726, 0.4898, 0.5704], ["O", 0.1955, 0.0318, 0.7443], ["O", 0.096, 0.8316, 0.5742], ["O", 0.1719, 0.4464, 0.4197], ["Mg", 0.8552, 0.9789, 0.6483], ["N", 0.5678, 0.234, 0.3801], ["Mg", 0.414, 0.8896, 0.8786], ["O", 0.8126, 0.7136, 0.8962], ["N", 0.6963, 0.3808, 0.8444], ["O", 0.4193, 0.8621, 0.6982], ["O", 0.6279, 0.781, 0.5742], ["N", 0.6919, 0.0262, 0.669], ["Si", 0.2131, 0.7824, 0.5592], ["Mg", 0.4935, 0.6581, 0.8067], ["O", 0.1975, 0.7603, 0.4936], ["Mg", 0.1139, 0.0217, 0.5482], ["Mg", 0.9242, 0.0823, 0.7693], ["O", 0.0869, 0.1587, 0.2537], ["O", 0.5006, 0.7812, 0.8621], ["H", 0.196, 0.9374, 0.2059], ["H", 0.7953, 0.0894, 0.2169], ["H", 0.4459, 0.6663, 0.2023], ["H", 0.6631, 0.1061, 0.2293], ["H", 0.6742, 0.4248, 0.8763], ["H", 0.171, 0.7273, 0.9267], ["H", 0.1658, 0.1008, 0.9216], ["H", 0.7182, 0.679, 0.9084]]}, "definitions": "The barrier for holes is the channel's valence edge less the insulator's, and that for electrons is the insulator's conduction edge less the channel's. By our own rule, the glass's valence edge passes over one filled level for every 20 anions, which in oxides usually puts it 0.2 to 0.7 eV under the highest, and with nitrogen can put it further. Its conduction edge passes over up to as many empty levels that are spread over fewer than ten atoms.", "notes_on_the_results": {"why_null": "Most of this design's stacks have no gap, so charge can cross their interfaces and pin the line-up. The mean barriers are left null, as are those of each stack with no gap."}, "run_times": ["r²SCAN and HSE06 on the channel in our DFT code, 2 runs (3 to 12 atoms): 8 to 30 s each on 16 vCPUs (AMD EPYC, Intel Xeon).", "melt, quench and vibrations of the glass with PET-MAD, 6 runs (133 atoms): 2,337 to 3,149 s each on 4 vCPUs (AMD EPYC).", "r²SCAN relaxation of the glass in our DFT code, 6 runs (133 atoms): 149 to 361 s each on 16 vCPUs (AMD EPYC, Intel Xeon).", "levels of the glass in our DFT code, once with HSE06 and twice with dielectric-dependent PBE0, 6 runs (133 atoms): 225 to 472 s each on 16 vCPUs (AMD EPYC, Intel Xeon).", "melt and quench of the film with PET-MAD, 16 runs (161 atoms): 2,232 to 3,647 s each on 4 vCPUs (AMD EPYC).", "relaxation of the sheet on the film with PET-MAD and D3, 16 runs (197 atoms): 511 to 706 s each on 4 vCPUs (AMD EPYC).", "r²SCAN+rVV10 relaxation of the stack in our DFT code, 16 runs (197 atoms): 86 to 236 s each on 16 vCPUs (AMD EPYC, Intel Xeon)."]}